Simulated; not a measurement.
{"formula": "Cu2CdSiTe2S2", "space_group": "Fmm2", "property": "point defect", "of": {"defect": "S vacancy"}, "method": {"name": "DD-RSH-CAM supercell at one k-point, with the atoms held where r²SCAN left them after a search in PBEsol, and corrected for its size", "program": "VASP 6.6.1, with our DFT code for the band gap and the permittivities, and pydefect 0.10.1 for the correction", "known_error": "Seven anion vacancies' levels were 0.2 eV from measured ones on average."}, "notes": ["Charges from +2 to 0 were calculated, in a supercell of 48 atoms whose images lie 10.7 Å apart. There, at one mean-value k-point, away from Γ, VASP relaxed seven defect structures with PBEsol, and then, with r²SCAN, the best at each charge that the defect held. A relaxation stops, often at its first step in the second functional, once it is predicted to gain under 4 meV more in the first or 8 meV in the second, and that gain is counted. One that runs out of steps may have up to 50 meV left. The size correction (after Kumagai and Oba) uses a static permittivity of 10.9 to 12.3 by axis.", "Only the nearest neighbours are listed, so longer bonds may be left out.", "The remaining notes are on the crystal's structure and ground state.", "r²SCAN puts Cu's and Ag's filled d levels too high, so such a compound's gap is typically 0.6 to 1.1 eV too narrow, and can close."], "caution": "Some of these results are doubtful; see the notes after them.", "values": {"host_band_gap_eV": 1.32, "stable_charges": [0], "further_charges_may_be_stable": true, "transition_levels": []}, "structure": {"cell": {"a": 8.194, "b": 8.265, "c": 11.006}, "sites": [["Cu", "8b", 0.25, 0.25, 0], ["Cd", "4a", 0, 0, 0.2079], ["Si", "4a", 0, 0, 0.7114], ["Te", "8c", 0, 0.231, 0.859], ["S", "8d", 0.2143, 0, 0.5947]], "relaxed_in": "r²SCAN", "starting_structure": "a calculated one from the Open Quantum Materials Database"}, "ground_state": {"method": "r²SCAN", "program": "our DFT code", "energy_above_hull_meV_per_atom": 77, "magnetic_order": "none"}, "notes_on_the_results": {"notes": ["VASP then ran DD-RSH-CAM on one of the defect's structures and on the perfect cell, with the atoms held. Those are the states that were stable in r²SCAN or might become so, and the hybrid hasn't tested any other charge. The valence-band top is the perfect cell's highest level, moved by r²SCAN's step from its k-point to the true top, and the gap of 1.3 eV is DD-RSH-CAM's by our DFT code. These values leave out spin–orbit coupling, which narrows the ground state's gap by 0.02 eV. DD-RSH-CAM's share of exact exchange falls from 100% at short range to 11% at long range, which is the inverse of the crystal's electronic permittivity, and is half way between at 0.4 Å. In our tests DD-RSH-CAM gives Cu₂O its measured gap, but makes those of CuCl, CuBr and CuI 0.5 to 0.8 eV too wide.", "The defect is neutral at every Fermi level, with no level found in the gap. No positive state was found to be stable in the gap. No negative state was found to be stable in the gap.", "Counting from the valence-band top, the study from r²SCAN's energies, in HSE06's gap of 1.2 eV, has no level in the gap.", "At a charge of 0, one Cd atom nearby moves 1.4 Å towards the site, and then has 1 Si at 2.63 Å and 2 Te at 2.95 Å.", "No run was made at a negative charge, since the search stops where PBEsol shows no level of the defect's own for more electrons, so such a state isn't ruled out."]}, "run_times": {"this_property": ["Our DFT code, r²SCAN DFPT permittivity and Born charges with their ground state (8 atoms, 200 k-points, further k-points of its own for the field's response): 69 s on 16 vCPUs (AMD EPYC).", "Our DFT code, RPA@r²SCAN dielectric matrix at one q-point with its ground state (8 atoms, 4 k-points, 777 empty bands, 150 eV screening cutoff): 35 s on 16 vCPUs (Intel Xeon).", "Our DFT code, DD-RSH-CAM single point (8 atoms, 75 k-points): 74 s on 16 vCPUs (Intel Xeon).", "Our DFT code, DD-RSH-CAM's screened stand-in single point with band energies (8 atoms, 75 k-points, bands at 1 k-point): 41 s on 16 vCPUs (AMD EPYC).", "Our DFT code, r²SCAN single point (8 atoms, 4×4×4 k-mesh): 12 s on 4 vCPUs (AMD EPYC).", "Our DFT code, HSE06 single point with band energies (8 atoms, 75 k-points, bands at 1 k-point): 56 s on 16 vCPUs (AMD EPYC).", "Our DFT code, r²SCAN single point with band energies (8 atoms, 5×5×5 k-mesh, bands at 4 k-points): 17 s on 4 vCPUs (AMD EPYC).", "Our DFT code, r²SCAN DFPT Γ-point phonons, permittivity and Born charges with their ground state (8 atoms, 200 k-points, further k-points of its own for the field's response): 84 s on 16 vCPUs (AMD EPYC).", "pydefect, finite-size charge corrections, 4 runs: 2 s each on 4 vCPUs, summing to 8 s.", "Its runs, timed or not, include those on the perfect crystal, and the semilocal search for the defect's structures."]}}